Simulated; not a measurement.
{"formula": "Na3Bi2NpTe6", "space_group": "C2/m", "property": "electric field gradients and quadrupole couplings", "method": {"name": "r²SCAN+rVV10", "program": "dft", "known_error": "In our tests on 74 crystals, none a known magnet or with a U, 83 quadrupole couplings lay typically 10% from the measured ones, but small ones can be far off, and in four salts with nearly degenerate d orbitals Fe's Mössbauer splittings were mostly 1.6 to 3 times too large."}, "notes": ["The gradients are for atoms at rest. Vzz is the tensor's principal value of largest size. A coupling is the size of eQVzz/h, for the isotope's tabulated quadrupole moment Q (Stone, IAEA, INDC(NDS)-0833, 2021, and for Bi arXiv:2503.19488). A site's number counts its element's sites in the structure's order. The gradients are calculated with harder PAW data than usual, which can change the gradients at elements other than Bi by about a tenth.", "Spin–orbit coupling is left out, which can move the gradients at and beside Bi, Np and Te. In our tests it moved some heavy elements' by next to nothing, and Bi's in Bi₂Se₃ by over half.", "The gradients are those of the magnetic state, whose order, uneven filling of the orbitals or slight distortion can give a site a gradient or an asymmetry that the structure's symmetry forbids. Where it makes a site's atoms differ, the largest is given. An NQR line leaves out the hyperfine field of that order, which would split it.", "The remaining notes are on the crystal's structure and ground state.", "A partly filled 5f shell has several states in r²SCAN, and a calculation can end in one that is up to 0.1 eV per atom above the lowest, with another gap and another ranking of the magnetic orders.", "The ground state's moments on neptunium are the spins alone, without the orbital moments that spin–orbit coupling brings. The real moments on neptunium, and their order, may be quite different, or they may vanish.", "The ground state's band edges weren't searched for again with spin–orbit coupling, so its gap with that may be too wide. The ground state's two gaps alone don't show whether spin–orbit coupling has inverted the bands.", "With moments on an open 5f shell, the gap in r²SCAN+rVV10 was typically one to two thirds of HSE06's in our tests, both without spin–orbit coupling, which may narrow them.", "With spin–orbit coupling a gap in r²SCAN+rVV10 is usually too narrow, unless the bands are inverted, so it needn't be nearer the real one than the gap without.", "r²SCAN+rVV10 can choose the wrong magnetic order, or give one to a crystal that really has none."], "caution": "Some of these results are doubtful; see the notes after them.", "structure": {"cell": {"a": 7.751, "b": 13.424, "c": 7.922, "beta": 108.99}, "sites": [["Na", "2a", 0, 0, 0], ["Na", "4g", 0, 0.3303, 0], ["Bi", "4h", 0, 0.1665, 0.5], ["Np", "2d", 0, 0.5, 0.5], ["Te", "4i", 0.245, 0, 0.7428], ["Te", "8j", 0.2479, 0.332, 0.7406]], "relaxed_in": "r²SCAN+rVV10", "starting_structure": "a calculated one from the Alexandria database"}, "values": {"sites": {"Na1": {"Vzz_1e21_V_per_m2": -0.27, "asymmetry": 0.18, "isotope": "23Na", "quadrupole_coupling_size_MHz": 0.691, "highest_NQR_line_MHz": 0.348}, "Na2": {"Vzz_1e21_V_per_m2": 0.133, "asymmetry": 0.81, "isotope": "23Na", "quadrupole_coupling_size_MHz": 0.336, "highest_NQR_line_MHz": 0.185}, "Bi": {"Vzz_1e21_V_per_m2": -3.88, "asymmetry": 0.09, "Vzz_axis": "at 53° to its shortest bond (to Te)", "isotope": "209Bi", "quadrupole_coupling_size_MHz": 39.6, "highest_NQR_line_MHz": 6.59}, "Np": {"Vzz_1e21_V_per_m2": null}, "Te1": {"Vzz_1e21_V_per_m2": -23.2, "asymmetry": 0.09}, "Te2": {"Vzz_1e21_V_per_m2": -23.6, "asymmetry": 0.04}}}, "ground_state": {"method": "r²SCAN+rVV10", "program": "dft", "energy_above_hull_meV_per_atom": 3, "magnetic_order": "antiferromagnetic"}, "notes_on_the_results": {"notes": ["In 10²¹ V/m², Vzz comes out as +1.24 (asymmetry 0.94) at Np. That isn't given as a value, since the f shell may be partly filled, and this calculation can't be relied on for which of its orbitals are filled.", "By Löwdin's projections, Bi's p orbital along the axis of Vzz holds 0.84 electrons, and the two across it 0.82 each on average. These counts move charge from anions to cations, so they compare only between sites with like neighbours, and to about 0.03 electron. In our tests an imbalance of under 0.2 electron followed the gradient poorly.", "Where the asymmetry is near 1, Vzz's sign and axis say little.", "The remaining notes are on the crystal's structure and ground state.", "The spins lie 7.8 Å or more apart and hardly couple, so they would be paramagnetic at all but the lowest temperatures."]}, "run_times": {"this_property": ["r²SCAN+rVV10 single point with electric field gradients (24 atoms, 64 k-points, spin-polarised, 800 eV cutoff): 5.2 min on 32 vCPUs (Intel Xeon).", "r²SCAN+rVV10 single point (24 atoms, 64 k-points, spin-polarised): 88 s on 16 vCPUs (AMD EPYC).", "Together these used 3.2 vCPU-hours."]}}